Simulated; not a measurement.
{"formula": "SrGa2Se4", "space_group": "Cccm", "property": "surface energy and band edges", "of": {"face": "(0 1 0)", "termination": "half a plane of Sr, with Se at 0.88 Å beneath it as cut"}, "method": {"name": "r²SCAN+rVV10 on a slab, with HSE06 for the band edges that are marked so", "program": "dft", "known_error": "In our tests on ten faces, ionisation energies were on average 0.4 eV off in HSE06 and 0.8 in r²SCAN, and up to 1.1 and 1.7 too low (MgO), and seven faces' affinities 0.3 and 0.4 eV off on average, and up to 0.9 and 1.2; the surface energy is untested."}, "notes": ["The cut leaves half of one plane on each side, and a face that ends in a whole plane can have very different values.", "The cut breaks 11.7 Sr–Se (3.22 to 3.26 Å) bonds per nm², for the two new faces together.", "The slab is bare and stoichiometric. A learned potential (PET-OMat) chose its cut and starting positions, from which r²SCAN+rVV10 relaxed it, with its middle held. A reconstruction may have been missed.", "The remaining notes are on the crystal's structure and ground state.", "The gap in r²SCAN+rVV10 is typically 20 to 30% too narrow, by our tests."], "caution": "The crystal's structure or ground state is in some doubt; see the notes after the results.", "values": {"surface_energy_J_per_m2": 0.54, "ionisation_energy_eV": 4.4, "electron_affinity_eV": 2.22, "ionisation_energy_hse06_eV": 4.68, "electron_affinity_hse06_eV": 1.91, "gap_at_face_eV": 2.18, "tensile_surface_stress_averaged_over_directions_N_per_m": -0.2, "outer_atoms_move_out_from_slab_middle_A": {"Sr": -0.58}}, "structure": {"cell": {"a": 6.26, "b": 10.871, "c": 10.921}, "sites": [["Sr", "4a", 0, 0, 0.25], ["Ga", "8l", 0.0013, 0.2605, 0], ["Se", "8k", 0.25, 0.25, 0.1693], ["Se", "8l", 0.2352, 0.9189, 0]], "relaxed_in": "r²SCAN+rVV10", "starting_structure": "a calculated one from the Materials Project", "slab": {"atoms": 84, "thickness_A": 16.3, "surface_cell": {"a": 10.92, "b": 12.52, "gamma": 90.0}}}, "ground_state": {"method": "r²SCAN+rVV10", "program": "dft", "energy_above_hull_meV_per_atom": 5, "magnetic_order": "none"}, "notes_on_the_results": {"notes": ["The remaining notes are on the crystal's structure and ground state.", "The crystal lies 5 meV per atom above another structure of this formula, one from OQMD in space group Fddd."]}, "run_times": {"this_property": ["The learned potential PET-OMat, first guess at the structure, which DFT may not use (14 atoms): 17 s on 4 vCPUs (AMD EPYC).", "The learned potential PET-OMat, screening and relaxations of candidate slabs, 3 runs (at most 128 atoms): from 32 s (1 face) to 3.9 min (12 faces) on 16 vCPUs, summing to 5.6 min.", "r²SCAN+rVV10 relaxation in a fixed cell, 6 runs (cell with vacuum): from 26 s (28 atoms, 6 k-points, 6 steps) to 2.6 min (84 atoms, 4 k-points, 5 steps) on 16 vCPUs (AMD EPYC), summing to 7.3 min.", "r²SCAN+rVV10 single point, 7 runs: from 13 s (28 atoms, 20 k-points) to 78 s (84 atoms, 4 k-points, cell with vacuum) on 16 vCPUs (AMD EPYC), summing to 4.7 min.", "r²SCAN+rVV10 single point, 5 runs: from 21 s (14 atoms, 56 k-points) to 63 s (28 atoms, 8 k-points, cell with vacuum) on 4 vCPUs (AMD EPYC), summing to 3.5 min.", "r²SCAN+rVV10 single point with band energies, 3 runs (cell with vacuum): from 81 s (56 atoms, 8 k-points, bands at 14 k-points) to 3.6 min (84 atoms, 4 k-points, bands at 12 k-points) on 16 vCPUs (AMD EPYC), summing to 6.9 min.", "r²SCAN+rVV10 single point with band energies, 2 runs (14 atoms, bands at 1 k-point): 12 s (24 k-points) and 13 s (32 k-points) on 4 vCPUs (AMD EPYC).", "HSE06 single point with band energies (14 atoms, 32 k-points, bands at 2 k-points): 34 s on 16 vCPUs (AMD EPYC).", "HSE06 single point, 3 runs (cell with vacuum): from 11 min (28 atoms, 4 k-points) to 51 min (42 atoms, 2 k-points) on 16 vCPUs (AMD EPYC), summing to 1.8 h.", "Together these used 35 vCPU-hours.", "These runs were for 3 cuts of its faces together."]}}